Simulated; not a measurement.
{"formula": "Zr2NbTe6", "space_group": "C2/m", "property": "relaxed structure and formation energy", "method": {"name": "r²SCAN+rVV10", "program": "dft", "known_error": "On layered crystals in our tests, it missed measured formation enthalpies by 0.08 eV per atom and volumes by 1.9% on average. Its competing phases and elements may have used any of our builds. Put on one zero, their energies agreed within 0.13 meV per atom in nine of ten, but about one magnetic run in fifty ended in another state."}, "notes": ["A learned potential took the relaxation's first steps, and DFT finished it. No distortion of lower symmetry was looked for, except any that an order of spins or orbitals brings, so the crystal may be unstable against one.", "The values with spin–orbit coupling rest on a further run, with no atom moved and the spins started along c. All the others leave it out.", "The hull is built from a list of measured and predicted phases of these elements, in the same method. Most of those were relaxed by a learned potential and then loosely by DFT, which in a few left the potential's cell as it was.", "In our tests the cohesive energies of 22 transition metals missed by 0.4 eV per atom on average, and a compound carries its elements' errors in proportion.", "The states at the Fermi level are averaged over about 0.1 eV.", "A label such as Te1 counts that element's sites, in the structure's order.", "The formation energy is relative to ω-Zr (lower in r²SCAN+rVV10 than its usual form), bcc Nb and trigonal Te.", "Our list of phases has no other structure of this formula, so none was compared."], "caution": "Some of these results are doubtful; see the notes after them.", "values": {"formation_energy_eV_per_atom": -0.839, "energy_above_hull_meV_per_atom": 48, "cohesive_energy_eV_per_atom": 4.59, "band_gap_eV": 0.0, "states_at_fermi_level_per_eV_per_atom": 0.38, "unenhanced_sommerfeld_coefficient_mJ_per_K2_per_mol_of_atoms": 0.9, "density_g_per_cm3": 6.33, "volume_Å3_per_atom": 30.35, "magnetic_order": "antiferromagnetic", "kind_of_order_is_decided_in_this_method": false, "net_moment_μB_per_formula_unit": 0.0, "formation_energy_with_spin_orbit_eV_per_atom": -0.836, "band_gap_with_spin_orbit_eV": 0.0, "states_at_fermi_level_with_spin_orbit_per_eV_per_atom": 0.38, "dimensions_of_bonding": 2, "is_polar": false, "nearest_neighbours_Å": {"Nb–Te": 2.83, "Zr–Te": 2.87}, "neighbours": {"Zr": "6 Te at 2.87 to 2.92 Å [ZrTe₆ octahedron, angles 84 to 96°]", "Nb": "6 Te at 2.83 Å [NbTe₆ octahedron, angles 83 to 97°]", "Te1": "1 Nb at 2.83 Å and 2 Zr at 2.88 Å", "Te2": "3 Zr (2 at 2.90 and 1 at 2.92 Å)", "Te3": "2 Nb at 2.83 Å and 1 Zr at 2.87 Å"}, "shortest_distances_of_other_pairs_Å": {"Zr–Nb": 3.83, "Zr–Zr": 3.87, "Nb–Nb": 3.87}, "lowest_mixture_of_other_formulas": [{"formula": "ZrTe2", "space_group": "P-3m1", "share_of_atoms": 0.667, "formation_energy_eV_per_atom": -1.057, "structure_is_from": "the Materials Project"}, {"formula": "NbTe2", "space_group": "C2/m", "share_of_atoms": 0.333, "formation_energy_eV_per_atom": -0.547, "structure_is_from": "the Materials Project"}], "energy_above_that_mixture_meV_per_atom": 48}, "structure": {"cell": {"a": 17.919, "b": 3.869, "c": 8.335, "beta": 109.04}, "sites": [["Zr", "4i", 0.3353, 0, 0.6709], ["Nb", "2a", 0, 0, 0], ["Te", "4i", 0.1657, 0, 0.0736], ["Te", "4i", 0.1642, 0, 0.5871], ["Te", "4i", 0.4958, 0, 0.2452]], "relaxed_in": "r²SCAN+rVV10", "before_relaxation": {"source": "a calculated one from the Alexandria database", "space_group": "C2/m", "cell": {"a": 18.45, "b": 3.844, "c": 8.574, "beta": 111.41}, "sites": [["Zr", "4i", 0.3348, 0, 0.6706], ["Nb", "2a", 0, 0, 0], ["Te", "4i", 0.1635, 0, 0.0754], ["Te", "4i", 0.166, 0, 0.5851], ["Te", "4i", 0.4981, 0, 0.2423]]}}, "notes_on_the_results": {"notes": ["Through its 6 Te, Zr shares edges with 4 Zr and 2 Nb. Through its 6 Te, Nb shares edges with 4 Zr and 2 Nb.", "The strongest bonds, judged by their lengths, form layers, and the shortest contact between those is Te–Te at 4.05 Å.", "The magnetic order is undecided, since the lowest states are too close to rank with confidence. Only some starts reach its moments, and DFT often gives such a metal moments that the real one lacks, so this one's may not be real."]}, "run_times": {"relaxation_and_ground_state": ["The learned potential PET-MAD, first guess at the structure, which DFT may not use (9 atoms): 12 s on 4 vCPUs (AMD EPYC).", "r²SCAN+rVV10 single point, 3 runs (9 atoms): from 15 s (36 k-points, spin-polarised) to 16 s (120 k-points, light settings) on 4 vCPUs, summing to 47 s.", "r²SCAN+rVV10 single point, 8 runs (spin-polarised, light settings): from 10 s (9 atoms, 135 k-points) to 49 s (18 atoms, 60 k-points) on 16 vCPUs (AMD EPYC), summing to 2.7 min.", "r²SCAN+rVV10 relaxation, 5 runs: from 20 s (9 atoms, 160 k-points, 7 steps) to 1.8 min (18 atoms, 196 k-points, spin-polarised, 4 steps) on 16 vCPUs (AMD EPYC), summing to 3.9 min.", "r²SCAN+rVV10 relaxation, 2 runs (18 atoms, spin-polarised): 14 min (80 k-points, 8 steps) and 15 min (168 k-points, 4 steps) on 32 vCPUs (AMD EPYC).", "r²SCAN+rVV10 single point (18 atoms, 168 k-points, spin-polarised): 5.7 min on 16 vCPUs (AMD EPYC).", "r²SCAN+rVV10 single point (18 atoms, 168 k-points, spin-polarised): 6.2 min on 32 vCPUs (AMD EPYC).", "r²SCAN+rVV10 single point with band energies (18 atoms, 196 k-points, bands at 146 k-points, spin-polarised): 1.9 min on 16 vCPUs (AMD EPYC).", "r²SCAN+rVV10 single point with density of states (18 atoms, 42 k-points, 336-point k-mesh for the density of states, spin-polarised): 52 s on 16 vCPUs (AMD EPYC).", "r²SCAN+rVV10+SOC single point with density of states (18 atoms, 42 k-points, 336-point k-mesh for the density of states): 2.1 min on 16 vCPUs (AMD EPYC).", "Together these used 23 vCPU-hours."]}}